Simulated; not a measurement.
{"formula": "Na2BaNpF8", "space_group": "I-4m2", "property": "Bader charges", "method": {"name": "r²SCAN+U (U = 1 eV on Np), with Bader's analysis of the density", "program": "our DFT code", "known_error": "In our tests on over 100 crystals, our DFT code's and VASP's mean charges of an element differed by 0.01 e in the median, and by about 0.3 e at most, in perchlorates, where our DFT code's match a calculation with all the electrons."}, "notes": ["A Bader charge is not an oxidation state: in a salt it's usually smaller, and in an alloy it also counts how the atoms share the space.", "Our own script averages the atoms' charges, and gives any maximum of the density on a bond between two like atoms of a non-metal or metalloid to those atoms.", "The values leave out spin–orbit coupling.", "The remaining notes are on the crystal's structure and ground state.", "The ground state's moments on neptunium are the spins alone, without the orbital moments that spin–orbit coupling brings. The real moments on neptunium, and their order, may be quite different, or they may vanish.", "With spin–orbit coupling a gap in r²SCAN+U is usually too narrow, so it needn't be nearer the real one than the gap without.", "r²SCAN+U can choose the wrong magnetic order, or give one to a crystal that really has none."], "caution": "The crystal's structure or ground state is in some doubt; see the notes after the results.", "values": {"mean_charges_e": {"Na": 0.92, "Ba": 1.71, "Np": 2.83, "F": -0.8}, "mean_basin_volumes_Å3": {"Na": 9.0, "Ba": 22.9, "Np": 15.7, "F": 15.7}}, "structure": {"cell": {"a": 5.659, "c": 11.604}, "sites": [["Na", "2a", 0, 0, 0], ["Na", "2c", 0, 0.5, 0.25], ["Ba", "2b", 0, 0, 0.5], ["Np", "2d", 0, 0.5, 0.75], ["F", "16j", 0.227, 0.2597, 0.863]], "relaxed_in": "r²SCAN+U (U = 1 eV on Np)", "starting_structure": "a calculated one from the Alexandria database"}, "ground_state": {"method": "r²SCAN+U", "program": "our DFT code", "energy_above_hull_meV_per_atom": 24, "magnetic_order": "ferromagnetic", "kind_of_order_is_decided_in_this_method": false}, "notes_on_the_results": {"notes": ["The remaining notes are on the crystal's structure and ground state.", "The magnetic order is undecided, since the lowest states are too close to rank with confidence."]}, "run_times": {"this_property": ["Our DFT code, r²SCAN+U single point with Bader charges (12 atoms, 256 k-points, spin-polarised): 88 s on 4 vCPUs (Intel Xeon)."]}}